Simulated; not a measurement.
{"formula": "TlMnBrCl2", "space_group": "P4/mmm", "property": "magnetic ground state among collinear orders", "method": {"name": "r²SCAN+U+rVV10 (U = 1.7 eV on Mn)", "program": "dft", "known_error": "On oxides and halides with a U in our tests, it told rightly whether a magnet has a net moment or is an antiferromagnet in 158 of 184, missed measured ordered moments by 0.3 μB on average, and gave an order to 10 of 11 that really have none. Its competing phases and elements may have used any of our builds. Put on one zero, their energies agreed within 0.13 meV per atom in nine of ten, but about one magnetic run in fifty ended in another state."}, "notes": ["The moments are spins alone, and a site's is that within a sphere whose radius is about 0.4 of its atom's shortest bond.", "The values with spin–orbit coupling rest on a further run, with no atom moved and the spins started along c. All the others leave it out.", "In our tests on five chlorides and bromides, the gap in r²SCAN with a U was up to 1.5 eV too narrow.", "With spin–orbit coupling a gap in r²SCAN+U+rVV10 is usually too narrow, so it needn't be nearer the real one than the gap without."], "caution": "Some of these results are doubtful; see the notes after them.", "structure": {"cell": {"a": 4.964, "c": 5.337}, "sites": [["Tl", "1a", 0, 0, 0], ["Mn", "1d", 0.5, 0.5, 0.5], ["Br", "1c", 0.5, 0.5, 0], ["Cl", "2e", 0, 0.5, 0.5]], "relaxed_in": "r²SCAN+U+rVV10 (U = 1.7 eV on Mn)", "starting_structure": "a calculated one from the Alexandria database"}, "values": {"magnetic_order": "antiferromagnetic", "kind_of_order_is_decided_in_this_method": true, "net_moment_μB_per_formula_unit": 0.0, "site_moments_μB": {"Mn": [4.41, -4.41]}, "with_spin_orbit": {"sizes_of_spin_moments_μB": {"Mn": 4.41}}, "without_it_on_the_same_k_points": {"sizes_of_spin_moments_μB": {"Mn": 4.41}}, "list_of_orders": [{"order": "the ground state's order (spins opposed in all of the Mn–Mn pairs at 4.98 Å and all at 5.35 Å)", "energy_meV_per_magnetic_atom": -46}, {"order": "spins opposed in half of the Mn–Mn pairs at 4.98 Å and all at 5.35 Å", "energy_meV_per_magnetic_atom": -35}, {"order": "spins opposed in all of the Mn–Mn pairs at 4.98 Å and none at 5.35 Å", "energy_meV_per_magnetic_atom": -33}, {"order": "spins opposed in none of the Mn–Mn pairs at 4.98 Å and all at 5.35 Å", "energy_meV_per_magnetic_atom": -20}, {"order": "parallel spins", "energy_meV_per_magnetic_atom": 0}]}, "ground_state": {"method": "r²SCAN+U+rVV10", "program": "dft", "energy_above_hull_meV_per_atom": 29}, "notes_on_the_results": {"notes": ["By their coarse meshes of k-points, the list's energies can be several meV off.", "Spins are opposed in all of the Mn–Mn pairs at 4.96 Å and in all at 5.34 Å. The spins form alternating (111) layers, 2.9 Å apart. The pairs that Br or Cl bridges at over 140° are Mn–Cl–Mn at 4.96 Å (180°), all opposed; and Mn–Br–Mn at 5.34 Å (180°), all opposed.", "This is the lowest state found from six collinear starts. The list's distances and energies, per Mn, are from rougher runs with fewer k-points, on the structure relaxed from parallel spins. With the two compared states relaxed and with the full k-points, this state lies 47 meV per Mn below parallel spins. The list leaves out further states, from −18.5 up."]}}